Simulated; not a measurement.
{"film": "amorphous In–Ga oxide (In:Ga = 1:5)", "defect": "one H in an oxygen vacancy", "method": "Plane-wave PAW DFT in VASP 6.6.1, with the potentials In_d, Ga_d_GW, Zn, O and H, at 450 eV, in a periodic amorphous cell of about 72 metal atoms, made self-consistent at the one k-point (¼, ¼, ¼). Each run begins with a rough one in PBEsol, which in a charged cell gives a BRMIX warning, as it starts from neutral atoms. Every run is a single point at a structure that r²SCAN relaxed in our DFT code, in a cell that a learned potential had quenched. A defect's structure is a minimum from a search about one site. It needn't be the lowest there, nor its charge the stable one. The cell has one defect for about 100 O, and a uniform background cancels any charge. Its O are matched to the perfect film's by the least movement, which also names any vacant site, and a distance from the defect is from the nearest of that site and its H. r²SCAN and LAK are meta-GGAs, and HSE06 is a screened hybrid. A quadrupole coupling, as NMR sees it, is C_Q = eQV_zz/h, where V_zz is the largest principal value in size of the electric field gradient at the nucleus, with the atoms at rest and no spin. η is that tensor's asymmetry, from 0 to 1, and near 1 the sign of C_Q means little. Q is 2.85783 for ²H, −25.58 for ¹⁷O, 772 for ¹¹⁵In, 107 for ⁷¹Ga and 122 for ⁶⁷Zn, in mb (Pyykkö, Mol. Phys. 116, 1328, 2018), the last good to 8%. The cores are frozen, so their polarisation is left out. The atoms described are any H, any hydroxyl's O, the nearest metal to any H on metal and, where electrons are trapped, the nearby metal or pair of metals whose spheres gain most s electrons in r²SCAN. Beside an H, those must also match the metals that hold the electrons in our DFT code. If that leaves no O or no metal, the most changed one is added, which is that within 4 Å whose 1s level the defect moves most, up or down. In, Ga and Zn count as bonded to O within 2.65, 2.35 and 2.5 Å, and to H within 2.45, 2.2 and 2.25, and H to O within 1.3.", "film's_making": "The film is modelled by 8 cubic, periodic and stoichiometric cells of 180 atoms, with no surface and no hydrogen of their own. A learned potential cooled each from a melt, at 10 K/ps from 1,900 to 700 K, at no pressure. r²SCAN relaxed the cells to zero pressure, though a cube keeps a shear stress of about 1 GPa, and aged them: it put a vacancy (neutral, and +2) or a proton at each O, or a hydride beside each metal atom, relaxed, undid that and relaxed again, and kept any form that was over 0.04 eV lower with no O–O or metal–metal bond. A wider search can still find lower ones. A sputtered or ALD film isn't made so, and its structure may differ.", "known_errors": "Against PySCF's r²SCAN with all electrons in 11 small molecules, the gradients at In, Ga and Zn were on average 10 to 12% too small with the usual potentials, and 2 to 4% with semicore ones, which free the next s and p shells. With either they were about 4% too small at O, and 3% too large at H. In four cells of amorphous InGaZnO₄, semicore potentials raised In's by 10%, Ga's by 9% and Zn's by 4%. No value here is corrected for that. In five defects' cells with the usual potentials, a cutoff of 600 eV or four k-points moved an element's in r²SCAN by under 1% on average. No larger cell was tried, and no second code has repeated a film.", "lab_check": "Against seven measured couplings of Zn, Ga and O in crystalline oxides and hydroxides, r²SCAN's median miss was 20%, which misses our bar of 15%, LAK's 20% and HSE06's 18%. r²SCAN's were 20 to 26% too small at three Ga, 43% at the one Zn, and up to 17% too large at three O. With semicore potentials, which we tried afterwards, its median miss was 18%. We found none at In or H, or in a film.", "series": "Quadrupole couplings: single H atoms in oxygen vacancies in amorphous In–Ga oxide (In:Ga = 1:5)", "cell": {"name": "cell 8, site 99", "atoms_with_no_defect": "In12 Ga60 O108", "side_Å": 12.98, "film's_density_g/cm³": 5.5}, "charge": "−1", "hydrogen_is": "H on metal", "metals_about_the_vacant_site_in_the_perfect_film": "InGa2", "atoms_within_4_Å_of_the_defect_or_described_below,_by_their_numbers_in_this_cell,_xyz_in_Å": "the vacant site: 0.01 0.94 -0.48; H 179: 0.00 0.00 0.00; Ga 41: -0.43 0.47 1.40; Ga 26: 0.49 0.43 -1.91; In 5: -1.03 2.61 -1.48; O 178: 1.29 -1.29 -1.54; O 74: -2.45 -0.72 -0.06; O 176: 1.20 -1.93 1.38; Ga 58: 2.30 -1.37 -0.03; O 120: 1.13 0.57 2.37; O 89: -1.15 2.15 1.67; O 108: -0.85 -0.40 -2.95; O 111: -1.70 -0.47 2.41; O 151: 2.09 1.14 -2.62; Ga 66: -2.05 -1.27 -1.80; O 136: 3.09 0.27 -0.08; O 100: 0.16 4.26 0.34; O 165: -3.06 1.81 -1.77; O 102: -1.16 -2.83 -1.58; Ga 68: 3.29 1.86 -1.11; Ga 23: 0.55 -2.79 -2.29; Ga 59: -2.60 -1.99 1.64; Ga 53: 1.55 2.84 -3.24; O 132: -0.23 3.01 -3.52; Ga 38: 1.73 -1.07 3.14; O 72: 2.50 3.49 -1.73; Ga 12: -3.74 0.48 -0.67", "about_this_form": ["Its H is bonded as at charge +1, and metals nearby trap the two further electrons. Except in Ga-rich films with no In, such forms nearly always lie over their site's form at +1 in HSE06, even with the Fermi level at the conduction edge."], "nuclei": [{"nucleus": "²H of atom 179", "is": "an H on metal", "neighbours_(and_how_many_O_each_metal_has)": "Ga at 1.54 Å (3 O), Ga at 2.02 Å (3 O); nearest O at 2.39 and 2.56 Å", "C_Q_MHz": {"r²SCAN": 0.097, "LAK": 0.101, "HSE06": 0.099}, "η": {"r²SCAN": 0.04, "LAK": 0.04, "HSE06": 0.03}}, {"nucleus": "¹⁷O of atom 132", "is": "the most changed O within 4 Å", "neighbours_(and_how_many_O_each_metal_has)": "Ga at 1.81 Å (4 O), Ga at 2.01 Å (6 O), In at 2.22 Å (3 O)", "from_the_defect_Å": 3.68, "in_the_perfect_film": "Ga at 1.80 Å (4 O), Ga at 2.04 Å (5 O), In at 2.18 Å (5 O)", "moved_from_there_Å": 1.11, "in_the_perfect_film_in_r²SCAN": {"C_Q_MHz": 3.99, "η": 0.9}, "C_Q_MHz": {"r²SCAN": -4.99, "LAK": -4.76, "HSE06": -5.16}, "η": {"r²SCAN": 0.92, "LAK": 0.86, "HSE06": 0.93}}, {"nucleus": "⁷¹Ga of atom 41", "is": "the nearest metal to an H on metal", "neighbours": "O at 1.85, 1.85 and 1.87 Å; H at 1.54 Å; nearest metal Ga at 3.04 Å", "from_the_defect_Å": 1.54, "in_the_perfect_film": "O at 1.86, 1.87, 1.87 and 1.88 Å; nearest metal In at 3.19 Å", "moved_from_there_Å": 0.19, "in_the_perfect_film_in_r²SCAN": {"C_Q_MHz": 17.1, "η": 0.86}, "C_Q_MHz": {"r²SCAN": -22.0, "LAK": -21.9, "HSE06": -22.2}, "η": {"r²SCAN": 0.41, "LAK": 0.4, "HSE06": 0.41}}, {"nucleus": "¹¹⁵In of atom 5", "is": "a metal with a share of the trapped electrons", "neighbours": "O at 2.14, 2.20 and 2.22 Å; nearest metal Ga at 2.70 Å", "from_the_defect_Å": 2.21, "in_the_perfect_film": "O at 2.13, 2.13, 2.18, 2.18 and 2.20 Å; nearest metal Ga at 2.98 Å", "moved_from_there_Å": 0.48, "s_electrons_gained_in_r²SCAN": 0.21, "in_the_perfect_film_in_r²SCAN": {"C_Q_MHz": 235, "η": 0.89}, "C_Q_MHz": {"r²SCAN": -373, "LAK": -383, "HSE06": -397}, "η": {"r²SCAN": 0.35, "LAK": 0.33, "HSE06": 0.34}}, {"nucleus": "⁷¹Ga of atom 26", "is": "a metal with a share of the trapped electrons", "neighbours": "O at 1.89, 1.89 and 1.93 Å; H at 2.02 Å; nearest metal In at 2.70 Å", "from_the_defect_Å": 1.59, "in_the_perfect_film": "O at 1.87, 1.89, 1.93, 1.97 and 2.04 Å; nearest metal Ga at 2.74 Å", "moved_from_there_Å": 0.34, "s_electrons_gained_in_r²SCAN": 0.11, "in_the_perfect_film_in_r²SCAN": {"C_Q_MHz": 9.4, "η": 0.36}, "C_Q_MHz": {"r²SCAN": 24.5, "LAK": 25.2, "HSE06": 25.4}, "η": {"r²SCAN": 0.14, "LAK": 0.21, "HSE06": 0.12}}], "other_atoms_within_4_Å": {"columns": "the atom (and its neighbours), its distance from the defect in Å, C_Q in MHz in the perfect film in r²SCAN, the same here in r²SCAN, LAK and HSE06, and η here in r²SCAN", "rows": ["O 178 (Ga3) 2.39 5.61 5.63 5.23 5.85 0.17", "O 74 (Ga3) 2.56 3.26 4.89 4.70 5.03 0.29", "O 176 (Ga3) 2.66 4.44 4.68 4.46 4.75 0.68", "Ga 58 (4 O) 2.67 13.6 -13.4 -13.3 -13.8 0.88", "O 120 (InGa2) 2.69 3.81 3.95 3.70 4.08 0.15", "O 89 (Ga3) 2.74 3.09 4.53 4.25 4.73 0.25", "O 108 (Ga3) 2.93 5.52 5.58 5.28 5.70 0.16", "O 111 (Ga3) 2.98 5.13 4.92 4.60 5.12 0.35", "O 151 (Ga3, was Ga4) 2.99 -2.84 3.03 2.82 3.12 0.29", "Ga 66 (4 O) 3.01 22.4 24.0 23.9 24.6 0.79", "O 136 (InGa2) 3.11 5.00 -5.34 -5.09 -5.46 0.89", "O 100 (InGa2) 3.43 3.43 3.38 3.25 3.51 0.50", "O 165 (InGa2) 3.44 5.98 5.51 5.14 5.71 0.40", "O 102 (Ga3) 3.44 5.92 6.10 5.69 6.31 0.15", "Ga 68 (5 O) 3.46 13.5 -12.7 -12.8 -13.2 0.48", "Ga 23 (4 O) 3.65 6.1 8.0 7.9 8.3 0.33", "Ga 59 (5 O) 3.66 -13.9 -12.3 -12.4 -12.8 0.04", "Ga 53 (4 O) 3.68 -26.7 21.9 21.9 22.9 0.86", "Ga 38 (6 O) 3.74 -14.3 7.8 8.0 7.9 0.22", "O 72 (InGa2) 3.77 5.40 4.61 4.32 4.80 0.03", "Ga 12 (5 O) 3.79 -13.1 16.6 16.8 17.1 0.70"]}, "run_times": ["r²SCAN ground state, with core levels and field gradients, in VASP, 2 runs (180 atoms): 632 to 735 s each on 16 vCPUs (AMD EPYC, Intel Xeon).", "LAK ground state, with core levels and field gradients, in VASP (180 atoms): 589 s on 16 vCPUs (AMD EPYC).", "HSE06 ground state, with core levels and field gradients, in VASP (180 atoms): 2,816 s on 16 vCPUs (Intel Xeon)."]}